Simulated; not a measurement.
{"formula": "BaBr4", "space_group": "P-1", "property": "band gap", "method": {"name": "HSE06, without phonons or spin–orbit coupling, but for the values that name the coupling", "program": "dft", "known_error": "In our tests on 150 semiconductors to which it gave 1 to 4 eV, HSE06 missed the measured gap by 0.3 eV on average, and was up to about 1 eV too narrow in ionic ones."}, "notes": ["HSE06's band edges were sought on its k-mesh, at points where the ground state's bands lie at or near their edges, and where its own levels pointed to a narrower gap. So a place that symmetry doesn't fix is usually taken from those bands, and is only rough.", "In our tests on 16 gaps under 4 eV, HSE06 with the coupling was 0.2 eV narrower than measured on average, and it can be 1 eV narrower in an ionic crystal.", "Coordinates of k are in the reciprocal axes of the conventional cell."], "values": {"band_gap_eV": 2.97, "gap_type": "indirect", "valence_top_at": "zone-boundary point k = (0.5, −0.5, 0.5)", "conduction_bottom_at": "near k = (−0.19, 0.08, 0.17)", "least_direct_gap_eV": 3.01, "least_direct_gap_at": "zone-boundary point k = (0.5, −0.5, 0.5)", "band_gap_with_spin_orbit_eV": 2.92}, "structure": {"cell": {"a": 5.299, "b": 8.267, "c": 8.009, "alpha": 109.97, "beta": 90.38, "gamma": 94.83}, "sites": [["Ba", "2i", 0.2281, 0.3774, 0.1978], ["Br", "2i", 0.0801, 0.0106, 0.7737], ["Br", "2i", 0.2444, 0.3786, 0.6032], ["Br", "2i", 0.2857, 0.7075, 0.0563], ["Br", "2i", 0.3994, 0.8382, 0.6073]], "relaxed_in": "r²SCAN+rVV10", "starting_structure": "a calculated one from the Alexandria database"}, "ground_state": {"method": "r²SCAN+rVV10", "program": "dft", "energy_above_hull_meV_per_atom": 25, "band_gap_eV": 2.12, "magnetic_order": "none"}, "notes_on_the_results": {"notes": ["The gap with spin–orbit coupling is HSE06's, less the 0.05 eV that the coupling takes from the gap in r²SCAN on this structure."]}, "run_times": {"this_property": ["HSE06 single point with band energies (10 atoms, 40 k-points, bands at 6 k-points): 13 s on 16 vCPUs (Intel Xeon 6975P-C).", "r²SCAN single point (10 atoms, 36 k-points): 7 s on 4 vCPUs (Intel Xeon).", "r²SCAN single point (10 atoms, 128 k-points): 7 s on 16 vCPUs (Intel Xeon).", "r²SCAN single point with band energies, 2 runs (10 atoms, 36 k-points): 7 s (bands at 53 k-points) and 8 s (bands at 113 k-points) on 16 vCPUs (Intel Xeon).", "r²SCAN single point with band energies, 2 runs (10 atoms, 36 k-points): 12 s (bands at 30 k-points) and 15 s (bands at 15 k-points) on 4 vCPUs (Intel Xeon).", "r²SCAN+SOC single point with band energies (10 atoms, 36 k-points, with a search for the band edges over many further k-points): 15 s on 16 vCPUs (Intel Xeon).", "Together these used 16 vCPU-minutes.", "Of these, the runs added for a study of the band edges with spin–orbit coupling (methods run: r²SCAN, r²SCAN+SOC) used 12 vCPU-minutes.", "A calculation may also rest on runs that weren't added for it."]}}